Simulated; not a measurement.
{"formula": "CsMoHP2O9", "space_group": "P2_1/c", "property": "elastic stiffness", "method": {"name": "r²SCAN, from the stresses under strains of about 1% with the atoms relaxed, at 0 K", "program": "dft", "known_error": "In our tests of r²SCAN on semiconductors and insulators without moments, the bulk modulus was typically 6% from the measured one (167 crystals), and the shear modulus 4%, mostly too high (57)."}, "notes": ["The constants are the independent ones, in Voigt's notation, with x along a and y in the plane of a and b.", "The first three moduli are a polycrystal's, as Hill's means of Reuss's and Voigt's bounds, and they give the sound speeds and the Debye temperature. The hydrostatic bulk modulus is a single crystal's, in the limit of zero pressure. The minimum conductivity is Cahill's estimate of what vibrations alone would carry in the same solid fully disordered, at high temperature, and isn't the crystal's.", "An elastically stable crystal can still have unstable vibrations.", "The remaining notes are on the crystal's structure and ground state.", "In a wide-gap oxide of Ti, V, Nb, Ta, Mo or W, the gap in r²SCAN is typically 0 to 15% below the measured edge of absorption, by our tests."], "caution": "Some of these results are doubtful; see the notes after them.", "structure": {"cell": {"a": 6.274, "b": 14.143, "c": 9.977, "beta": 99.82}, "sites": [["Cs", "4e", 0.1939, 0.1627, 0.3535], ["Mo", "4e", 0.2992, 0.044, 0.724], ["H", "4e", 0.3019, 0.7331, 0.8839], ["P", "4e", 0.1826, 0.5952, 0.7036], ["P", "4e", 0.3919, 0.628, 0.4748], ["O", "4e", 0.0141, 0.0333, 0.785], ["O", "4e", 0.1738, 0.6937, 0.7547], ["O", "4e", 0.1882, 0.5963, 0.5438], ["O", "4e", 0.2384, 0.5174, 0.0765], ["O", "4e", 0.2653, 0.1584, 0.6714], ["O", "4e", 0.3501, 0.5886, 0.3329], ["O", "4e", 0.3814, 0.5378, 0.7702], ["O", "4e", 0.4051, 0.0973, 0.9331], ["O", "4e", 0.3874, 0.7378, 0.4702]], "relaxed_in": "r²SCAN", "starting_structure": "a measured one from the Crystallography Open Database"}, "values": {"bulk_modulus_GPa": 21.0, "shear_modulus_GPa": 11.6, "young_modulus_GPa": 29.4, "poisson_ratio": 0.27, "elastically_stable": true, "elastic_constants_GPa": {"C11": 111, "C12": 8.7, "C13": 7.8, "C22": 32.6, "C23": 16.9, "C33": 18.1, "C44": 17.9, "C55": 10.2, "C66": 6.3, "C15": -1.5, "C25": 2.8, "C35": 2.8, "C46": 2.0}, "density_g_per_cm3": 3.32, "hydrostatic_bulk_modulus_GPa": 16.6, "bulk_modulus_bounds_GPa": [16.6, 25.4], "shear_modulus_bounds_GPa": [7.8, 15.4], "universal_anisotropy_index": 5.4, "bulk_over_shear_modulus": 1.81, "young_moduli_along_x_y_z_GPa": [107, 16.8, 9.0], "linear_compressibilities_along_x_y_z_per_TPa": [4.88, 3.69, 52.0], "longitudinal_sound_speed_km_per_s": 3.31, "transverse_sound_speed_km_per_s": 1.87, "mean_sound_speed_km_per_s": 2.08, "debye_temperature_K": 248, "minimum_lattice_thermal_conductivity_W_per_m_K": 0.63}, "ground_state": {"method": "r²SCAN", "program": "dft", "energy_above_hull_meV_per_atom": 0, "magnetic_order": "none"}, "notes_on_the_results": {"notes": ["The crystal is so anisotropic that its polycrystal's moduli are only a rough guide."]}, "run_times": {"this_property": ["r²SCAN relaxation in a fixed cell for the elastic constants, 9 runs (56 atoms, 24 k-points): from 20 s (5 steps) to 3.4 min (9 steps) on 16 vCPUs, summing to 14 min."]}}